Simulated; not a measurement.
{"formula": "LaBO3", "space_group": "P2_1/m", "property": "point defect", "of": {"defect": "Cl on O's site", "site": ["O", "2e", 0.8264, 0.25, 0.8836]}, "method": {"name": "DD-RSH-CAM supercell at one k-point, with the atoms held where r²SCAN left them after a search in PBEsol, and corrected for its size", "program": "VASP 6.6.1, with our DFT code for the band gap and the permittivities, and pydefect 0.10.1 for the correction", "known_error": "Seventeen donors' levels were 0.19 eV from measured ones on average, but the six deeper than 0.1 eV were 0.4 off and the worst 1.7."}, "notes": ["Charges from +1 to −1 were calculated, in a supercell of 60 atoms whose images lie 10.0 Å apart. There, at one mean-value k-point, away from Γ, VASP relaxed twelve defect structures with PBEsol, and then, with r²SCAN, the best at each charge that the defect held. A relaxation stops, often at its first step in the second functional, once it is predicted to gain under 4 meV more in the first or 8 meV in the second, and that gain is counted. One that runs out of steps may have up to 50 meV left. The size correction (after Kumagai and Oba) uses a static permittivity of 11.9 to 17.5 by axis. Of two sites it is on the one that is lowest at a charge of +1, by 0.04 eV in PBEsol. Its other charges were started only there, and on another site its levels may differ.", "Only the nearest neighbours are listed, so longer bonds may be left out.", "The remaining notes are on the crystal's structure and ground state.", "A real form can lie above another if it is made at high pressure or temperature. DFT can also misrank two forms, as r²SCAN puts rutile above anatase, and hcp Co above bcc.", "The gap in r²SCAN is typically 20 to 30% too narrow, by our tests."], "caution": "Some of these results are doubtful; see the notes after them.", "structure": {"cell": {"a": 4.188, "b": 5.09, "c": 6.339, "beta": 107.87}, "sites": [["La", "2e", 0.12, 0.25, 0.2756], ["B", "2e", 0.4974, 0.25, 0.753], ["O", "2e", 0.8264, 0.25, 0.8836], ["O", "4f", 0.3421, 0.0173, 0.6721]], "relaxed_in": "r²SCAN", "starting_structure": "a measured one from the Crystallography Open Database"}, "values": {"host_band_gap_eV": 8.12, "stable_charges": [1, 0, -1], "transition_levels": [{"charges": "+1/0", "above_valence_band_eV": 5.79, "below_conduction_band_eV": 2.32}, {"charges": "0/-1", "above_valence_band_eV": 5.94, "below_conduction_band_eV": 2.17}]}, "ground_state": {"method": "r²SCAN", "program": "our DFT code", "energy_above_hull_meV_per_atom": 16, "magnetic_order": "none"}, "notes_on_the_results": {"notes": ["VASP then ran DD-RSH-CAM on three of the defect's structures and on the perfect cell, with the atoms held. Those are the states that were stable in r²SCAN or might become so, and the hybrid hasn't tested any other charge. The valence-band top is the perfect cell's highest level, moved by r²SCAN's step from its k-point to the true top, and the gap of 8.1 eV is DD-RSH-CAM's by our DFT code. DD-RSH-CAM's share of exact exchange falls from 100% at short range to 29% at long range, which is the inverse of the crystal's electronic permittivity, and is half way between at 0.3 Å.", "As the Fermi level rises through the gap, the defect's charge goes from +1 to 0, then −1. (+1/0) lies 5.79 eV above the valence-band top and 2.32 eV below the conduction-band bottom. (0/−1) lies 5.94 eV above the valence-band top and 2.17 eV below the conduction-band bottom.", "Counting from the valence-band top, the study from r²SCAN's energies, in HSE06's gap of 6.3 eV, has (+1/0) at 4.39 eV; (0/−1) at 4.56 eV. That puts (+1/0) 1.86 eV and (0/−1) 1.69 eV below HSE06's conduction-band bottom.", "At a charge of +1, it has 1 B at 1.92 Å and 1 La at 2.77 Å, where O had 1 B at 1.37 Å and 1 La at 2.41 Å, and lies 0.3 Å off the site. At a charge of 0, with one unpaired electron and 55% of the atoms' spin on one B, it has 2 B at 2.40 to 2.65 Å, 3 La at 2.70 to 2.87 Å and 4 O at 2.80 to 2.87 Å, where O had 1 B at 1.37 Å, 2 O at 2.38 Å and 3 La at 2.41 to 2.77 Å, and lies 0.6 Å off the site. At a charge of −1, it has 2 B at 2.46 to 2.67 Å, 3 La at 2.69 to 2.87 Å and 2 O at 2.75 Å, where O had 1 B at 1.37 Å and 3 La at 2.41 to 2.77 Å, and lies 1.0 Å off the site, and one B atom has moved 0.7 Å off its site.", "Much of the conduction-band bottom lies on La, whose 4f levels r²SCAN misplaces, so the defect's levels are less sure than usual.", "The charge 0 is stable by only 0.08 eV, which is within this method's error, so it may not be stable at all. In our tests on nine oxides of Zn, Cd or main-group metals, DD-RSH-CAM's gap was always wider than the measured one, by 0.7 eV on average. So this gap may be too wide, and levels may lie nearer one edge or both than is given.", "The remaining notes are on the crystal's structure and ground state.", "The crystal lies 16 meV per atom above another structure of this formula, a measured one (COD 2208746) in space group Pnma."]}, "run_times": {"this_property": ["Our DFT code, r²SCAN DFPT permittivity and Born charges with their ground state (10 atoms, 72 k-points, further k-points of its own for the field's response): 8 s on 16 vCPUs (AMD EPYC).", "Our DFT code, RPA@r²SCAN dielectric matrix at one q-point with its ground state (10 atoms, 4 k-points, 1,154 empty bands, 150 eV screening cutoff): 13 s on 16 vCPUs (AMD EPYC).", "Our DFT code, DD-RSH-CAM single point (10 atoms, 40 k-points): 24 s on 16 vCPUs (Intel Xeon Platinum 8488C).", "Our DFT code, DD-RSH-CAM's screened stand-in single point with band energies (10 atoms, 40 k-points, bands at 3 k-points): 37 s on 16 vCPUs (AMD EPYC).", "Our DFT code, r²SCAN single point (10 atoms, 72 k-points): 7 s on 4 vCPUs (AMD EPYC).", "Our DFT code, HSE06 single point with band energies (10 atoms, 40 k-points, bands at 3 k-points): 35 s on 16 vCPUs (AMD EPYC).", "Our DFT code, r²SCAN single point with band energies (10 atoms, 144 k-points, bands at 4 k-points): 9 s on 4 vCPUs (AMD EPYC).", "Our DFT code, r²SCAN DFPT Γ-point phonons, permittivity and Born charges with their ground state (10 atoms, 72 k-points, further k-points of its own for the field's response): 13 s on 16 vCPUs (AMD EPYC).", "pydefect, finite-size charge corrections, 13 runs: 2 to 3 s each on 4 vCPUs, summing to 34 s.", "Its runs, timed or not, include those on the perfect crystal, and the semilocal search for the defect's structures."]}}